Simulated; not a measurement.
{"formula": "Sc5CoPt4", "space_group": "P4/mmm", "property": "magnetic ground state among collinear orders", "method": {"name": "r²SCAN", "program": "dft", "known_error": "On metals of V to Ni other than oxides and halides in our tests, it told rightly whether a magnet has a net moment or is an antiferromagnet in 82 of 96, made strong magnets' net moments 14% too large on average, and gave moments to 13 of 22 that have no magnetic order. Its competing phases and elements may have used any of our builds. Put on one zero, their energies agreed within 0.13 meV per atom in nine of ten, but about one magnetic run in fifty ended in another state."}, "notes": ["The moments are spins alone, and a site's is that within a sphere whose radius is about 0.4 of its atom's shortest bond.", "A label such as Sc3 counts that element's sites, in the structure's order.", "The values with spin–orbit coupling rest on a further run, with no atom moved and the spins started along c. All the others leave it out.", "r²SCAN puts the magnetic metals Cr, Fe and Co too low in energy beside many of their compounds, so one that has been made can seem unstable, most of all where that element is among its competing phases.", "Plain r²SCAN's moments in the antiferromagnetic metals that we tested were about right where the measured ones are large, but 1 to 2 μB too high where those are about 2 μB or less. Plain r²SCAN also gives moments, small or large, to many metals that have no magnetic order."], "caution": "Some of these results are doubtful; see the notes after them.", "structure": {"cell": {"a": 3.285, "c": 16.061}, "sites": [["Sc", "1a", 0, 0, 0], ["Sc", "2g", 0, 0, 0.2031], ["Sc", "2g", 0, 0, 0.4052], ["Co", "1d", 0.5, 0.5, 0.5], ["Pt", "2h", 0.5, 0.5, 0.1012], ["Pt", "2h", 0.5, 0.5, 0.3023]], "relaxed_in": "r²SCAN", "starting_structure": "a calculated one from the Alexandria database"}, "values": {"magnetic_order": "antiferromagnetic", "kind_of_order_is_decided_in_this_method": true, "net_moment_μB_per_formula_unit": 0.0, "site_moments_μB": {"Sc3": [0.16, -0.16], "Co": [1.52, -1.52], "Pt2": [0.05, -0.05]}, "with_spin_orbit": {"sizes_of_spin_moments_μB": {"Sc": {"from": 0.0, "to": 0.17}, "Co": 1.5}}, "without_it_on_the_same_k_points": {"sizes_of_spin_moments_μB": {"Sc": {"from": 0.0, "to": 0.17}, "Co": 1.49}}, "list_of_orders": [{"order": "the ground state's order (spins opposed in none of the Co–Co pairs at 3.30 Å, none at 4.67 Å and all at 15.89 Å)", "energy_meV_per_magnetic_atom": -17.0}, {"order": "parallel spins", "energy_meV_per_magnetic_atom": 0}, {"order": "spins opposed in half of the Co–Co pairs at 3.30 Å, all at 4.67 Å and all at 15.89 Å", "energy_meV_per_magnetic_atom": 62}, {"order": "spins opposed in half of the Co–Co pairs at 3.30 Å, all at 4.67 Å and none at 15.89 Å", "energy_meV_per_magnetic_atom": 96}, {"order": "spins opposed in all of the Co–Co pairs at 3.30 Å, none at 4.67 Å and all at 15.89 Å", "energy_meV_per_magnetic_atom": 163}]}, "ground_state": {"method": "r²SCAN", "program": "dft", "energy_above_hull_meV_per_atom": 18}, "notes_on_the_results": {"notes": ["By their coarse meshes of k-points, the list's energies can be several meV off.", "Spins are parallel out to 14.69 Å, and opposed in all of the Co–Co pairs at 16.06 Å and in all at 16.39 Å. The spins form alternating (001) layers, 16.1 Å apart.", "This is the lowest state found from eight collinear starts. The list's distances and energies, per Co, are from rougher runs with fewer k-points, on the structure relaxed from parallel spins. With the two compared states relaxed and with the full k-points, this state lies 18.8 meV per Co below parallel spins. The list leaves out further states, from +114 up."]}}